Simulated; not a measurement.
{"formula": "HfRh5Al4", "space_group": "P4/mmm", "property": "relaxed structure and formation energy", "method": {"name": "r²SCAN", "program": "dft", "known_error": "On alloys and other crystals with few anions or none in our tests, it missed measured formation enthalpies by 0.05 eV per atom and volumes by 1.5% on average. Its competing phases and elements may have used any of our builds. Put on one zero, their energies agreed within 0.13 meV per atom in nine of ten, but about one magnetic run in fifty ended in another state."}, "notes": ["A learned potential took the relaxation's first steps, and DFT finished it. No distortion of lower symmetry was looked for, except any that an order of spins or orbitals brings, so the crystal may be unstable against one.", "The values with spin–orbit coupling rest on a further run, with no atom moved. All the others leave it out.", "The hull is built from a list of measured and predicted phases of these elements, in the same method. Most of those were relaxed by a learned potential and then loosely by DFT, which in a few left the potential's cell as it was.", "In our tests the cohesive energies of 22 transition metals missed by 0.4 eV per atom on average, and a compound carries its elements' errors in proportion.", "The states at the Fermi level are averaged over about 0.1 eV.", "A label such as Rh1 counts that element's sites, in the structure's order.", "The formation energy is relative to hcp Hf, fcc Rh and fcc Al.", "Our list of phases has no other structure of this formula, so none was compared."], "values": {"formation_energy_eV_per_atom": -1.11, "energy_above_hull_meV_per_atom": 27, "cohesive_energy_eV_per_atom": 5.9, "band_gap_eV": 0.0, "states_at_fermi_level_per_eV_per_atom": 0.23, "unenhanced_sommerfeld_coefficient_mJ_per_K2_per_mol_of_atoms": 0.55, "density_g_per_cm3": 9.51, "volume_Å3_per_atom": 13.98, "magnetic_order": "none", "formation_energy_with_spin_orbit_eV_per_atom": -1.108, "band_gap_with_spin_orbit_eV": 0.0, "states_at_fermi_level_with_spin_orbit_per_eV_per_atom": 0.24, "dimensions_of_bonding": 3, "is_polar": false, "nearest_neighbours_Å": {"Rh–Al": 2.56, "Hf–Rh": 2.84}, "neighbours": {"Hf": "8 Rh at 2.84 Å and 4 Hf at 2.97 Å", "Rh1": "8 Al at 2.58 Å and 6 Rh (4 at 2.97 and 2 at 2.98 Å)", "Rh2": "4 Al at 2.57 Å, 4 Hf at 2.84 Å and 5 Rh (4 at 2.97 and 1 at 3.04 Å)", "Rh3": "8 Al (4 at 2.56 and 4 at 2.62 Å) and 6 Rh (4 at 2.97, 1 at 2.98 and 1 at 3.04 Å)", "Al1": "8 Rh (4 at 2.57 and 4 at 2.62 Å) and 5 Al (4 at 2.97 and 1 at 3.04 Å)", "Al2": "8 Rh (4 at 2.56 and 4 at 2.58 Å) and 6 Al (4 at 2.97, 1 at 3.02 and 1 at 3.04 Å)"}, "shortest_distances_of_other_pairs_Å": {"Hf–Al": 3.39}, "lowest_mixture_of_other_formulas": [{"formula": "RhAl", "space_group": "Pm-3m", "share_of_atoms": 0.6, "formation_energy_eV_per_atom": -1.167, "structure_is_from": "the Materials Project"}, {"formula": "Rh2HfAl", "space_group": "I4/mmm", "share_of_atoms": 0.4, "formation_energy_eV_per_atom": -1.094, "structure_is_from": "OQMD"}], "energy_above_that_mixture_meV_per_atom": 27}, "structure": {"cell": {"a": 2.968, "c": 15.874}, "sites": [["Hf", "1a", 0, 0, 0], ["Rh", "1d", 0.5, 0.5, 0.5], ["Rh", "2h", 0.5, 0.5, 0.1204], ["Rh", "2h", 0.5, 0.5, 0.3121], ["Al", "2g", 0, 0, 0.2137], ["Al", "2g", 0, 0, 0.4049]], "relaxed_in": "r²SCAN", "before_relaxation": {"source": "a calculated one from the Alexandria database", "space_group": "P4/mmm", "cell": {"a": 2.984, "c": 16.052}, "sites": [["Hf", "1a", 0, 0, 0], ["Rh", "1d", 0.5, 0.5, 0.5], ["Rh", "2h", 0.5, 0.5, 0.12], ["Rh", "2h", 0.5, 0.5, 0.3117], ["Al", "2g", 0, 0, 0.213], ["Al", "2g", 0, 0, 0.4048]]}}, "notes_on_the_results": {"notes": ["No lower state came from starting with parallel or opposed spins."]}, "run_times": {"relaxation_and_ground_state": ["The learned potential PET-MAD, first guess at the structure, which DFT may not use (10 atoms): 10 s on 4 vCPUs (Intel Xeon).", "r²SCAN single point, 6 runs (10 atoms): from 10 s (288 k-points, light settings) to 21 s (288 k-points, spin-polarised, light settings) on 4 vCPUs (AMD EPYC), summing to 98 s.", "r²SCAN single point, 4 runs (20 atoms, 144 k-points, spin-polarised, light settings): 10 to 15 s each on 16 vCPUs (AMD EPYC), summing to 49 s.", "r²SCAN relaxation (10 atoms, 324 k-points, 5 steps): 7 s on 16 vCPUs (AMD EPYC).", "r²SCAN single point with band energies (10 atoms, 507 k-points, bands at 169 k-points): 9 s on 16 vCPUs (AMD EPYC).", "r²SCAN single point with density of states (10 atoms, 162 k-points, 1,296-point k-mesh for the density of states): 17 s on 4 vCPUs (AMD EPYC).", "r²SCAN+SOC single point with density of states (10 atoms, 162 k-points, 1,296-point k-mesh for the density of states): 22 s on 16 vCPUs (AMD EPYC).", "Together these used 32 vCPU-minutes."]}}